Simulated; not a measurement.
{"formula": "CoNi5Ir2", "space_group": "Pbam", "property": "magnetic ground state among collinear orders", "method": {"name": "r²SCAN", "program": "dft", "known_error": "On metals of V to Ni other than oxides and halides in our tests, it told rightly whether a magnet has a net moment or is an antiferromagnet in 82 of 96, made strong magnets' net moments 14% too large on average, and gave moments to 13 of 22 that have no magnetic order. Its competing phases and elements may have used any of our builds. Put on one zero, their energies agreed within 0.13 meV per atom in nine of ten, but about one magnetic run in fifty ended in another state."}, "notes": ["The moments are spins alone, and a site's is that within a sphere whose radius is about 0.4 of its atom's shortest bond.", "A label such as Ni1 counts that element's sites, in the structure's order.", "The values with spin–orbit coupling rest on a further run, with no atom moved and the spins started along c. All the others leave it out.", "Moments that are too large can reverse the polarisation's sign, as they do in iron.", "r²SCAN puts the magnetic metals Cr, Fe and Co too low in energy beside many of their compounds, so one that has been made can seem unstable, most of all where that element is among its competing phases.", "In our tests r²SCAN made most magnetic metals' net moments too large, a few by over half. A weak moment can be several times too large, and even a large one may not be real.", "The magnetic orders were compared without spin–orbit coupling, which is strong on Ir, and can change which is lowest."], "caution": "Some of these results are doubtful; see the notes after them.", "values": {"magnetic_order": "ferromagnetic", "kind_of_order_is_decided_in_this_method": true, "net_moment_μB_per_formula_unit": 7.83, "magnetisation_T": 0.98, "site_moments_μB": {"Co": 2.16, "Ni1": 0.91, "Ni2": 0.92, "Ni3": 0.91, "Ir": 0.74}, "spin_polarisation_at_fermi_level_percent": -44, "with_spin_orbit": {"sizes_of_spin_moments_μB": {"Co": 2.16, "Ni": 0.93, "Ir": 0.76}, "net_spin_moment_μB_per_formula_unit": 7.97}, "without_it_on_the_same_k_points": {"sizes_of_spin_moments_μB": {"Co": 2.19, "Ni": 0.96, "Ir": 0.81}, "net_spin_moment_μB_per_formula_unit": 8.22}, "list_of_orders": [{"order": "parallel spins", "energy_meV_per_magnetic_atom": 0}, {"order": "spins opposed in none of the Ni2–Ni3 pairs at 2.52 Å, half of the Co–Ni2 pairs at 2.54 Å, none of the Ni2–Ni3 pairs at 2.55 Å and none of the Co–Co pairs at 3.58 Å", "energy_meV_per_magnetic_atom": 52}, {"order": "spins opposed in none of the Ni2–Ni3 pairs at 2.52 Å, none of the Co–Ni2 pairs at 2.54 Å, all of the Ni2–Ni3 pairs at 2.55 Å and none of the Co–Co pairs at 3.58 Å (0.6 μB on Ni)", "energy_meV_per_magnetic_atom": 58}]}, "structure": {"cell": {"a": 5.109, "b": 10.226, "c": 3.582}, "sites": [["Co", "2a", 0, 0, 0], ["Ni", "2c", 0, 0.5, 0], ["Ni", "4g", 0.0101, 0.2483, 0], ["Ni", "4h", 0.2428, 0.626, 0.5], ["Ir", "4h", 0.2433, 0.8759, 0.5]], "relaxed_in": "r²SCAN", "starting_structure": "a calculated one from the Alexandria database"}, "ground_state": {"method": "r²SCAN", "program": "dft", "energy_above_hull_meV_per_atom": 34}, "notes_on_the_results": {"notes": ["By their coarse meshes of k-points, the list's energies can be several meV off.", "The polarisation is averaged over about 0.1 eV, and is negative since it favours the minority spin.", "This is the lowest state found from 41 collinear starts. The list's distances and energies, per Co or Ni atom, are from rougher runs with fewer k-points, on the structure relaxed from parallel spins. With the two compared states relaxed and with the full k-points, the best other state lies 51 meV per Co or Ni atom higher. The list leaves out further states, from +81 up."]}}